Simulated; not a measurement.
{"formula": "In10SnS14", "space_group": "Pm", "property": "Mössbauer parameters", "of": {"nucleus": "119Sn"}, "method": {"name": "r²SCAN", "program": "dft", "known_error": "In our tests its isomer shifts missed 27 measured ones by 0.12 mm/s on average, and its splittings were typically a quarter off, and too large for tin(II)."}, "notes": ["The parameters are for atoms at rest. Velocities are for the γ ray of 23.87 keV. The splitting has the sign of eQVzz, for the excited level's tabulated quadrupole moment Q of −132 mb (Stone, IAEA, INDC(NDS)-0833, 2021).", "The isomer shift is against CaSnO₃ or SnO₂, from the density at the nucleus by a straight line that is fitted to the measured shifts of 27 sites. How well it ranks similar crystals hasn't been tested.", "Spin–orbit coupling is left out, which can move the gradients at and beside In and Sn. In our tests it moved some heavy elements' by next to nothing, and Bi's in Bi₂Se₃ by over half.", "The remaining notes are on the crystal's structure and ground state.", "The gap in r²SCAN is typically 20 to 30% too narrow, by our tests."], "structure": {"cell": {"a": 9.095, "b": 3.908, "c": 17.083, "beta": 101}, "sites": [["In", "1a", 0, 0, 0], ["In", "1a", 0.0162, 0, 0.5114], ["In", "1a", 0.2227, 0, 0.4116], ["In", "1a", 0.3954, 0, 0.661], ["In", "1a", 0.6939, 0, 0.1315], ["In", "1b", 0.0548, 0.5, 0.2067], ["In", "1b", 0.1135, 0.5, 0.7493], ["In", "1b", 0.3665, 0.5, 0.0617], ["In", "1b", 0.6728, 0.5, 0.5584], ["In", "1b", 0.8412, 0.5, 0.8019], ["Sn", "1a", 0.6596, 0, 0.3346], ["S", "1a", 0.1842, 0, 0.1377], ["S", "1a", 0.2899, 0, 0.7882], ["S", "1a", 0.4718, 0, 0.5166], ["S", "1a", 0.4939, 0, 0.0084], ["S", "1a", 0.7772, 0, 0.8828], ["S", "1a", 0.854, 0, 0.6125], ["S", "1a", 0.9001, 0, 0.2625], ["S", "1b", 0.1398, 0.5, 0.9515], ["S", "1b", 0.1864, 0.5, 0.6076], ["S", "1b", 0.2741, 0.5, 0.3286], ["S", "1b", 0.5573, 0.5, 0.195], ["S", "1b", 0.5877, 0.5, 0.6968], ["S", "1b", 0.8011, 0.5, 0.4325], ["S", "1b", 0.8535, 0.5, 0.0771]], "relaxed_in": "r²SCAN", "starting_structure": "a calculated one from the Alexandria database"}, "values": {"sites": {"Sn": {"isomer_shift_mm_per_s": 3.67, "quadrupole_splitting_mm_per_s": 0.52, "Vzz_1e21_V_per_m2": -6.06, "asymmetry": 0.52, "Vzz_axis": "at 45° to its shortest bond (to S)"}}}, "ground_state": {"method": "r²SCAN", "program": "dft", "energy_above_hull_meV_per_atom": 25, "magnetic_order": "none"}, "notes_on_the_results": {"notes": ["By Löwdin's projections, Sn's valence shell holds 1.85 s and 1.59 p electrons, of which the p orbital along the axis of Vzz holds 0.58 electrons, and the two across it 0.50 each on average. These counts move charge from anions to cations, so they compare only between sites with like neighbours, and to about 0.03 electron. In our tests an imbalance of under 0.2 electron followed the gradient poorly. In a few test crystals an s electron was worth about +3.6 mm/s of shift, and a p electron −0.4."]}, "run_times": {"this_property": ["r²SCAN single point with electric field gradients (25 atoms, 80 k-points): 23 s on 16 vCPUs (AMD EPYC).", "r²SCAN single point (25 atoms, 80 k-points): 30 s on 16 vCPUs (AMD EPYC).", "Together these used 14 vCPU-minutes."]}}